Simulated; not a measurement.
{"formula": "BaAg2SnSe2S2", "space_group": "C2", "property": "Seebeck coefficient against doping and temperature", "of": {"carriers": "electrons"}, "method": {"name": "Boltzmann equation at a constant relaxation time, on HSE06's bands with spin–orbit coupling, as our own script fitted them to its levels and r²SCAN's", "program": "The DFT code and BoltzTraP2 26.3.1", "known_error": "In our tests on 16 doped crystals with gaps under 1 eV in r²SCAN, it missed 66 measured coefficients by 20 μV/K in the median, and nine in ten by under 70."}, "notes": ["BoltzTraP2 interpolated the bands from 207 k-points that symmetry leaves distinct, and misses further points near the edges by about 1 meV.", "Each mass is that of one parabolic band with as many electrons and the same conductivity or Seebeck coefficient.", "The values without an axis are for grains of all orientations side by side. In so low a symmetry the axes are the conductivity's principal ones, which are found anew at each doping and temperature.", "While one sign of carrier conducts, the coefficient depends on how the relaxation time changes with energy, and not on its length. The second set of values has scattering in proportion to the density of states, which in doped crystals missed measurements by more, nearly always falling short, and sometimes had the wrong sign.", "Doping only moves the Fermi level in the static crystal's bands, which is crude at 10²¹ per cm³. Phonon drag and polarons are left out, and whether the crystal can be so doped or so heated isn't calculated.", "The remaining notes are on the crystal's structure and ground state.", "r²SCAN+rVV10 puts Cu's and Ag's filled d levels too high, so such a compound's gap is typically 0.6 to 1.1 eV too narrow, and can close."], "caution": "Some of these results are doubtful; see the notes after them.", "values": {"net_doping_per_cm3": [1e+18, 1e+19, 1e+20, 1e+21], "seebeck_coefficient_microvolt_per_K": {"300 K": [-335, -154, -43, null], "600 K": [-428, -236, -85, null], "900 K": [-488, -295, -132, -67]}, "seebeck_coefficient_with_scattering_by_density_of_states_microvolt_per_K": {"300 K": [-283, -111, -17, null], "600 K": [-371, -182, -34, null], "900 K": [-424, -230, -60, 70]}, "seebeck_coefficient_by_axis_microvolt_per_K": {"best conducting": {"300 K": [-336, -155, -44, null], "600 K": [-430, -239, -87, null], "900 K": [-491, -298, -133, -60]}, "second": {"300 K": [-333, -152, -38, null], "600 K": [-422, -230, -77, null], "900 K": [-479, -286, -123, -82]}, "third": {"300 K": [-335, -154, -44, null], "600 K": [-429, -238, -91, null], "900 K": [-495, -302, -141, -62]}}, "conductivity_over_relaxation_time_1e18_per_ohm_m_s": {"300 K": [0.097, 0.94, 7.9, null], "600 K": [0.09, 0.88, 7.4, null], "900 K": [0.079, 0.77, 6.3, 24]}, "conductivity_over_relaxation_time_by_axis_1e18_per_ohm_m_s": {"best conducting": {"300 K": [0.14, 1.4, 12, null], "600 K": [0.13, 1.3, 11, null], "900 K": [0.11, 1.1, 9.4, 35]}, "second": {"300 K": [0.09, 0.87, 6.7, null], "600 K": [0.081, 0.79, 6.2, null], "900 K": [0.069, 0.67, 5.2, 22]}, "third": {"300 K": [0.063, 0.62, 5.2, null], "600 K": [0.059, 0.58, 5.0, null], "900 K": [0.052, 0.51, 4.3, 16]}}, "undoped_seebeck_coefficient_microvolt_per_K": {"600 K": -157, "900 K": -78}, "undoped_seebeck_coefficient_with_scattering_by_density_of_states_microvolt_per_K": {"600 K": -407, "900 K": -248}, "undoped_seebeck_coefficient_by_axis_microvolt_per_K": {"best conducting": {"600 K": -287, "900 K": -179}, "second": {"600 K": 60, "900 K": 97}, "third": {"600 K": -259, "900 K": -167}}, "undoped_conductivity_over_relaxation_time_1e18_per_ohm_m_s": {"600 K": 5.8e-05, "900 K": 0.0037}, "undoped_conductivity_over_relaxation_time_by_axis_1e18_per_ohm_m_s": {"best conducting": {"600 K": 7.7e-05, "900 K": 0.0048}, "second": {"600 K": 6.3e-05, "900 K": 0.0039}, "third": {"600 K": 3.6e-05, "900 K": 0.0022}}, "undoped_carriers_of_each_sign_per_cm3": {"600 K": 370000000000000.0, "900 K": 2.6e+16}, "fermi_level_above_the_conduction_band_bottom_eV": {"300 K": [-0.03, 0.04, 0.24, null], "600 K": [-0.13, 0.0, 0.22, null], "900 K": [-0.25, -0.06, 0.18, 0.49]}, "conductivity_mass_in_electron_masses": {"300 K": [0.29, 0.3, 0.36, null], "600 K": [0.31, 0.32, 0.38, null], "900 K": [0.36, 0.37, 0.45, 1.2]}, "seebeck_mass_in_electron_masses": {"300 K": [0.29, 0.29, 0.31, null], "600 K": [0.3, 0.3, 0.32, null], "900 K": [0.32, 0.33, 0.37, 0.76]}, "highest_power_factor_over_relaxation_time_1e10_W_per_m_K2_s": {"300 K": 2.3, "600 K": 7.8, "900 K": 11}, "doping_at_that_power_factor_per_cm3": {"300 K": 1e+19, "600 K": 7e+20, "900 K": 6e+20}, "seebeck_coefficient_at_that_power_factor_microvolt_per_K": {"300 K": -131, "600 K": -57, "900 K": -77}, "with_a_coefficient_of_at_least_100_microvolt_per_K": {"highest_power_factor_over_relaxation_time_1e10_W_per_m_K2_s": {"600 K": 6.1, "900 K": 11}, "doping_at_that_power_factor_per_cm3": {"600 K": 4e+19, "900 K": 1e+20}, "seebeck_coefficient_at_that_power_factor_microvolt_per_K": {"600 K": -141, "900 K": -130}}, "gap_of_these_bands_eV": 1.1}, "structure": {"cell": {"a": 10.948, "b": 6.992, "c": 7.302, "beta": 131.35}, "sites": [["Ag", "4c", 0.1836, 0, 0.6673], ["Ba", "2a", 0, 0.9824, 0], ["Sn", "2b", 0, 0.5044, 0.5], ["Se", "4c", 0.17, 0.2899, 0.8713], ["S", "4c", 0.173, 0.6984, 0.4808]], "relaxed_in": "r²SCAN+rVV10", "starting_structure": "a calculated one from the Open Quantum Materials Database"}, "ground_state": {"method": "r²SCAN+rVV10", "program": "dft", "energy_above_hull_meV_per_atom": 5, "magnetic_order": "none"}, "notes_on_the_results": {"notes": ["The bands are r²SCAN's, corrected by a fit to HSE06's own levels at 46 k-points. Near the edges the fit misses a point that is left out of it by about 1 meV, on average.", "The bands have a gap of 1.10 eV, against a gap of 0.59 eV in r²SCAN with spin–orbit coupling.", "Within 0.3 eV of their bottom, the conduction bands have minima at Γ (one valley).", "The undoped values hang on the gap, and the coefficient above all on the assumption that electrons and holes have the same relaxation time. At 600 and 900 K they hold only for a perfect crystal, since a real one's defects can outnumber so few carriers. At 600 K the coefficient can be tens of μV/K off, since the sums count no state over 18 kT from the Fermi level. At 300 K the gap is too wide for the sums to give them.", "A null Seebeck coefficient at one doping is where the Fermi level would lie over 0.5 eV beyond the gap, which wasn't calculated.", "The highest power factor is sought among the dopings of 10¹⁷ to 10²¹ per cm³ that give the coefficient the carriers' own sign, and leave the Fermi level within 0.5 eV of the gap. At 600 K it is still rising at one of those limits. At 600 and 900 K its coefficient is under 100 μV/K in size, so the carriers' own conduction of heat would leave a poor thermoelectric."]}, "run_times": {"this_property": ["r²SCAN single point, 2 runs (8 atoms): 7 s (48 k-points) and 20 s (192 k-points) on 4 vCPUs (AMD EPYC).", "r²SCAN single point with band energies (8 atoms, 108 k-points, bands at 185 k-points): 18 s on 16 vCPUs (AMD EPYC).", "r²SCAN single point with band energies (8 atoms, 108 k-points, bands at 10 k-points): 19 s on 4 vCPUs (AMD EPYC).", "r²SCAN+SOC single point with band energies, 5 runs (8 atoms, 96 k-points): from 20 s (bands at 10 k-points) to 52 s (bands at 57 k-points) on 16 vCPUs (Intel Xeon), summing to 2.9 min.", "Gaussian-process model of a hybrid's correction to the bands, 3 runs: 1 s each on 4 vCPUs, summing to 3 s.", "HSE06+SOC single point with band energies, 2 runs (8 atoms, 16 k-points, light settings): 3.0 min (bands at 17 k-points) and 4.0 min (bands at 22 k-points) on 16 vCPUs (Intel Xeon).", "BoltzTraP2, band interpolation and Boltzmann transport (8 atoms, 4 bands, 207 irreducible k-points): 3 s on 4 vCPUs (AMD EPYC).", "BoltzTraP2, band interpolation and search for valleys (8 atoms, 4 bands, 207 irreducible k-points): 2 s on 4 vCPUs (AMD EPYC).", "Together these used 2.8 vCPU-hours."]}}